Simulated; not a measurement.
{"formula": "U2PtC2", "space_group": "I4/mmm", "property": "orbital make-up of the electronic states", "method": {"name": "r²SCAN, with Löwdin's projections of the states", "program": "our DFT code", "known_error": "In our tests on 61 crystals, our DFT code and VASP agreed within 0.05 eV on a centre and 1 point on a share nine times in ten, but another choice of orbitals often changes a share by 10 to 60% of itself, and typically moves a centre by 0.1 eV, or by 0.3 for an early metal's d and 0.7 for a metal's p."}, "notes": ["Our DFT code projects the states on free atoms' orbitals, made orthogonal by Löwdin's method, and our own script averages over energy, so counts and shares are approximate.", "A shell's centre is the mean energy of the middle 80% of its filled states, over all its element's atoms, and its marks are the means around their 10% and 90% points. Its count includes its share of the bonds, so a formally empty shell has one too.", "Energies are from the Fermi level, and states are counted down to −12 eV, or −17 for U 6d and C 2p. A shell may have gaps between its marks, so its centre is a mean and needn't be a level. Weight in a distant band can pull a mark far out, and the centre too.", "In reality the 5f states of U are much changed by spin–orbit coupling and by correlation, which are left out, so their figures are only a rough guide.", "Densities of states are of both spins, and are converged to about 5%, except beside narrow peaks and in dips. Those at the Fermi level are averaged over about 0.1 eV, so beside a steep edge they take in its tail.", "The rest of the states lies in shells that aren't named, such as most elements' outer s, or in no orbital, as between the atoms. Most metals' empty p shells aren't projected on, so their neighbours' counts and shares take in part of that weight.", "The d shell of U is wide enough to take in part of the neighbours' states, so its weight in the filled states and at the Fermi level can be too high.", "These states are calculated without spin–orbit coupling, which would split Pt 5d.", "The remaining notes are on the crystal's structure and ground state.", "A partly filled 5f shell has several states in r²SCAN, and a calculation can end in one that is up to 0.1 eV per atom above the lowest, with another gap and another ranking of the magnetic orders. In our tests, r²SCAN's volumes for metals with moments on uranium ran from 4% too small to 7% too large. In our tests against measurement, r²SCAN bound uranium's carbides too weakly, by 0.05 to 0.3 eV per atom, and most where they have least carbon.", "DFT can miss strong correlation in the 5f bands of uranium, so the real states at the Fermi level may be quite different.", "r²SCAN can give a metal moments that are too large, or that the real one lacks, and can choose the wrong order."], "caution": "The crystal's structure or ground state is in some doubt; see the notes after the results.", "values": {"filled_shells": {"U 6d": {"electrons_per_atom": 2.6, "centre_eV": null, "lower_mark_eV": null, "upper_mark_eV": -1.0}, "U 5f": {"electrons_per_atom": 2.7, "centre_eV": -1.15, "lower_mark_eV": -3.6, "upper_mark_eV": -0.3}, "Pt 5d": {"electrons_per_atom": 8.6, "centre_eV": -4.14, "lower_mark_eV": -5.8, "upper_mark_eV": -2.1}, "C 2p": {"electrons_per_atom": 3.0, "centre_eV": -2.99, "lower_mark_eV": -5.4, "upper_mark_eV": -1.4}}, "states_at_the_fermi_level_per_eV_per_atom": 0.63, "mean_states_per_eV_per_atom_in_ranges_from_the_fermi_level": {"−1.5 to 0 eV": 0.71, "−0.3 to 0 eV": 0.62, "0 to 0.3 eV": 1.42, "0 to 1.5 eV": 1.89}, "shares_at_the_fermi_level_percent": {"U 5f": 67, "U 6d": 17, "C 2p": 6, "Pt 5d": 4, "the rest": 6}, "states_at_the_fermi_level_per_eV_per_atom_of_its_element": {"U 6d": 0.27, "U 5f": 1.06, "Pt 5d": 0.13, "C 2p": 0.091}}, "structure": {"cell": {"a": 3.55, "c": 12.592}, "sites": [["U", "4e", 0, 0, 0.3508], ["Pt", "2a", 0, 0, 0], ["C", "4e", 0, 0, 0.1674]], "relaxed_in": "r²SCAN", "starting_structure": "a calculated one from the Materials Project"}, "ground_state": {"method": "r²SCAN", "program": "our DFT code", "energy_above_hull_meV_per_atom": 0, "magnetic_order": "ferromagnetic"}, "notes_on_the_results": {"notes": ["Part of U 6d lies far down, among the s bands, which pull its lower mark down to −9.7 eV, and can pull its centre too, which comes out at −3.79 eV, so neither is given as a value.", "Within 1.5 eV of the Fermi level the density of states, per eV and atom and averaged over about 0.1 eV, is highest (3.97) at the upper end of that range. Within 1.5 eV of the Fermi level it is lowest (0.33) at −1.05 eV.", "The remaining notes are on the crystal's structure and ground state.", "The ground state's moments on uranium are the spins alone, without the orbital moments that spin–orbit coupling brings. The real moments on uranium, and their order, may be quite different, and in many such metals they vanish.", "Spin–orbit coupling takes the ground state's density of states at the Fermi level from 0.63 to 0.87 per eV per atom. So large a change may come from a sharp peak, and is then unreliable."]}, "run_times": {"this_property": ["Our DFT code, r²SCAN single point with density of states (5 atoms, 10×10×10 k-mesh, 19×19×19 k-mesh for the density of states, spin-polarised): 24 s on 16 vCPUs (AMD EPYC)."]}}